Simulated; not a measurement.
{"material": "amorphous SmTaO₄ on GaN", "family": "amorphous insulators on GaN and silicon carbide", "design": {"channel": "GaN", "host": "Ta", "guest": "Sm", "share": 0.5, "nitrogen": 0}, "what": "one periodic stack of amorphous SmTaO₄ and GaN(0001), with two interfaces", "formula": "Ga120Sm17Ta17H18N120O77", "method": "Quenched from the melt with the learned potential PET-MAD, and partly relaxed in r²SCAN (our DFT code) with the channel's inner planes held. The barriers use this stack's line-up, HSE06 edges for the channel, and dielectric-dependent PBE0 edges for the vibrating glass. The channel is two mirrored halves, whose backs are capped with hydrogen and face each other across a gap.", "check_against_measurements": {"summary": "Barriers for holes were compared with 18 photoemission values from three groups, mostly of simple oxides on GaN. A change of insulator within one group's values was 0.63 eV off, against 1.03 eV for predicting no change, but among the metal oxides alone it was hardly better than predicting no change. Barriers for electrons failed the same check (1.6 eV off, no better than no change), and oxynitrides, the interface's own dipole and the other properties are unchecked.", "properties": {"barrier for holes": {"bar": "missed, with an error in a change of 0.63 eV, where 0.5 was allowed and predicting no change gives 1.03", "least_change_taken_as_resolved": "0.65 eV"}}, "failed": {"barrier for electrons": "an error in a change of 1.63 eV, against a bar of 0.50 and 1.60 for predicting no change"}}, "caveats": ["The learned potential treated Sm as Y. DFT has Sm with its 4f shell in the core, so the edges leave out any 4f levels.", "The hybrid's gaps of these glasses can miss those of real films by about 2 eV either way. Silica's is 9.9 eV against a measured 8.9 (Afanas'ev and Stesmans, 2000), and MgO's barriers on GaN are 2.3 eV for holes and 0.1 for electrons, against a measured 1.2 and 2.8 (Supardan and colleagues, 2019)."], "caution": "Some of these results are doubtful; see the notes after them.", "against_photoemission": "This very pair wasn't compared. In the check's Ta₂O₅ on GaN, the insulator's conduction edge over the channel's valence edge is 0.78 eV above one group's measured value, and the barrier for holes is 0.44 eV above one group's measured value. This design may miss by another amount.", "quench_ps": 13.8, "barriers_ev": {"electrons": 1.72, "holes": 0.878}, "r2scan_gap_at_one_k_point_ev": 2.254, "largest_force_left_ev_angstrom": 0.27, "structure_from_learned_potential": {"lattice_angstrom": [[9.567, 5.524, 0.0], [-9.567, 5.524, 0.0], [0.0, 0.0, 45.819]], "sites_fractional": [["Ga", 0.9984, 0.4931, 0.6131], ["Ga", 0.1611, 0.8246, 0.6122], ["Ga", 0.9942, 0.9923, 0.6109], ["Ga", 0.1675, 0.3346, 0.6129], ["Ga", 0.3302, 0.6594, 0.6113], ["Ga", 0.3371, 0.1611, 0.6106], ["Ga", 0.5019, 0.4952, 0.614], ["Ga", 0.6633, 0.8308, 0.6133], ["Ga", 0.5007, 0.9961, 0.6099], ["Ga", 0.6641, 0.3271, 0.6134], ["Ga", 0.8312, 0.6611, 0.6135], ["Ga", 0.834, 0.1646, 0.6109], ["N", 0.1641, 0.6589, 0.5983], ["N", 0.3294, 0.99, 0.5979], ["N", 0.1659, 0.1631, 0.5995], ["N", 0.3372, 0.4969, 0.5987], ["N", 0.4973, 0.8265, 0.5978], ["N", 0.5017, 0.3308, 0.5981], ["N", 0.6663, 0.665, 0.5996], ["N", 0.8286, 0.9954, 0.5982], ["N", 0.6663, 0.1648, 0.5977], ["N", 0.8314, 0.4949, 0.5994], ["N", 0.9957, 0.8265, 0.598], ["N", 0.0018, 0.3314, 0.5977], ["Ga", 0.1661, 0.6654, 0.5557], ["Ga", 0.3323, 0.9982, 0.5554], ["Ga", 0.1665, 0.1666, 0.5561], ["Ga", 0.3343, 0.4994, 0.5559], ["Ga", 0.4999, 0.8321, 0.5554], ["Ga", 0.501, 0.3338, 0.5557], ["Ga", 0.6667, 0.6665, 0.5565], ["Ga", 0.8322, 0.9991, 0.5555], ["Ga", 0.6669, 0.1673, 0.5554], ["Ga", 0.8331, 0.4994, 0.5563], ["Ga", 0.9992, 0.8319, 0.5556], ["Ga", 0.0007, 0.3338, 0.5555], ["N", 0.0, 0.5, 0.5417], ["N", 0.1667, 0.8333, 0.5417], ["N", 0.0, 0.0, 0.5417], ["N", 0.1667, 0.3333, 0.5417], ["N", 0.3333, 0.6667, 0.5417], ["N", 0.3333, 0.1667, 0.5417], ["N", 0.5, 0.5, 0.5417], ["N", 0.6667, 0.8333, 0.5417], ["N", 0.5, 0.0, 0.5417], ["N", 0.6667, 0.3333, 0.5417], ["N", 0.8333, 0.6667, 0.5417], ["N", 0.8333, 0.1667, 0.5417], ["Ga", 0.0, 0.5, 0.499], ["Ga", 0.1667, 0.8333, 0.499], ["Ga", 0.0, 0.0, 0.499], ["Ga", 0.1667, 0.3333, 0.499], ["Ga", 0.3333, 0.6667, 0.499], ["Ga", 0.3333, 0.1667, 0.499], ["Ga", 0.5, 0.5, 0.499], ["Ga", 0.6667, 0.8333, 0.499], ["Ga", 0.5, 0.0, 0.499], ["Ga", 0.6667, 0.3333, 0.499], ["Ga", 0.8333, 0.6667, 0.499], ["Ga", 0.8333, 0.1667, 0.499], ["N", 0.1667, 0.6667, 0.485], ["N", 0.3333, 1.0, 0.485], ["N", 0.1667, 0.1667, 0.485], ["N", 0.3333, 0.5, 0.485], ["N", 0.5, 0.8333, 0.485], ["N", 0.5, 0.3333, 0.485], ["N", 0.6667, 0.6667, 0.485], ["N", 0.8333, 1.0, 0.485], ["N", 0.6667, 0.1667, 0.485], ["N", 0.8333, 0.5, 0.485], ["N", 0.0, 0.8333, 0.485], ["N", 1.0, 0.3333, 0.485], ["Ga", 0.1667, 0.6667, 0.4423], ["Ga", 0.3333, 1.0, 0.4423], ["Ga", 0.1667, 0.1667, 0.4423], ["Ga", 0.3333, 0.5, 0.4423], ["Ga", 0.5, 0.8333, 0.4423], ["Ga", 0.5, 0.3333, 0.4423], ["Ga", 0.6667, 0.6667, 0.4423], ["Ga", 0.8333, 1.0, 0.4423], ["Ga", 0.6667, 0.1667, 0.4423], ["Ga", 0.8333, 0.5, 0.4423], ["Ga", 0.0, 0.8333, 0.4423], ["Ga", 1.0, 0.3333, 0.4423], ["N", 0.0, 0.5, 0.4283], ["N", 0.1667, 0.8333, 0.4283], ["N", 0.0, 0.0, 0.4283], ["N", 0.1667, 0.3333, 0.4283], ["N", 0.3333, 0.6667, 0.4283], ["N", 0.3333, 0.1667, 0.4283], ["N", 0.5, 0.5, 0.4283], ["N", 0.6667, 0.8333, 0.4283], ["N", 0.5, 0.0, 0.4283], ["N", 0.6667, 0.3333, 0.4283], ["N", 0.8333, 0.6667, 0.4283], ["N", 0.8333, 0.1667, 0.4283], ["Ga", 0.0, 0.5, 0.3856], ["Ga", 0.1667, 0.8333, 0.3856], ["Ga", 0.0, 0.0, 0.3856], ["Ga", 0.1667, 0.3333, 0.3856], ["Ga", 0.3333, 0.6667, 0.3856], ["Ga", 0.3333, 0.1667, 0.3856], ["Ga", 0.5, 0.5, 0.3856], ["Ga", 0.6667, 0.8333, 0.3856], ["Ga", 0.5, 0.0, 0.3856], ["Ga", 0.6667, 0.3333, 0.3856], ["Ga", 0.8333, 0.6667, 0.3856], ["Ga", 0.8333, 0.1667, 0.3856], ["N", 0.1667, 0.6667, 0.3717], ["N", 0.3333, 1.0, 0.3717], ["N", 0.1667, 0.1667, 0.3717], ["N", 0.3333, 0.5, 0.3717], ["N", 0.5, 0.8333, 0.3717], ["N", 0.5, 0.3333, 0.3717], ["N", 0.6667, 0.6667, 0.3717], ["N", 0.8333, 1.0, 0.3717], ["N", 0.6667, 0.1667, 0.3717], ["N", 0.8333, 0.5, 0.3717], ["N", 0.0, 0.8333, 0.3717], ["N", 1.0, 0.3333, 0.3717], ["H", 0.3333, 1.0, 0.3494], ["H", 0.1667, 0.1667, 0.3494], ["H", 0.3333, 0.5, 0.3494], ["H", 0.5, 0.8333, 0.3494], ["H", 0.6667, 0.6667, 0.3494], ["H", 0.6667, 0.1667, 0.3494], ["H", 0.8333, 0.5, 0.3494], ["H", 0.0, 0.8333, 0.3494], ["H", 1.0, 0.3333, 0.3494], ["Ga", 0.9962, 0.5065, 0.9991], ["Ga", 0.17, 0.8353, 0.999], ["Ga", 0.0022, 0.0025, 0.999], ["Ga", 0.1649, 0.3336, 0.0011], ["Ga", 0.3308, 0.668, 0.0022], ["Ga", 0.338, 0.1748, 0.0003], ["Ga", 0.5014, 0.5074, 0.0008], ["Ga", 0.663, 0.8382, 0.9994], ["Ga", 0.4996, 0.0098, 0.0002], ["Ga", 0.6693, 0.3386, 0.0027], ["Ga", 0.8306, 0.6682, 0.0019], ["Ga", 0.8302, 0.1677, 0.9986], ["N", 0.1641, 0.6678, 0.0143], ["N", 0.3322, 0.0049, 0.0139], ["N", 0.1675, 0.1687, 0.0138], ["N", 0.3305, 0.5006, 0.0149], ["N", 0.4972, 0.8392, 0.0134], ["N", 0.5021, 0.3412, 0.0147], ["N", 0.6654, 0.6745, 0.0145], ["N", 0.8342, 0.0029, 0.0131], ["N", 0.6683, 0.1703, 0.0149], ["N", 0.8332, 0.5043, 0.0159], ["N", 0.0028, 0.8355, 0.0131], ["N", 0.9973, 0.3364, 0.0119], ["Ga", 0.1657, 0.6667, 0.0567], ["Ga", 0.333, 0.0003, 0.0565], ["Ga", 0.1667, 0.1664, 0.0566], ["Ga", 0.3331, 0.4999, 0.0572], ["Ga", 0.5002, 0.8345, 0.0565], ["Ga", 0.5001, 0.3344, 0.0571], ["Ga", 0.6665, 0.6678, 0.0569], ["Ga", 0.8336, 0.0004, 0.056], ["Ga", 0.6673, 0.1668, 0.0571], ["Ga", 0.8338, 0.5007, 0.0575], ["Ga", 0.0011, 0.834, 0.0562], ["Ga", 0.9992, 0.3339, 0.0559], ["N", 0.0, 0.5, 0.0707], ["N", 0.1667, 0.8333, 0.0707], ["N", 0.0, 0.0, 0.0707], ["N", 0.1667, 0.3333, 0.0707], ["N", 0.3333, 0.6667, 0.0707], ["N", 0.3333, 0.1667, 0.0707], ["N", 0.5, 0.5, 0.0707], ["N", 0.6667, 0.8333, 0.0707], ["N", 0.5, 0.0, 0.0707], ["N", 0.6667, 0.3333, 0.0707], ["N", 0.8333, 0.6667, 0.0707], ["N", 0.8333, 0.1667, 0.0707], ["Ga", 0.0, 0.5, 0.1134], ["Ga", 0.1667, 0.8333, 0.1134], ["Ga", 0.0, 0.0, 0.1134], ["Ga", 0.1667, 0.3333, 0.1134], ["Ga", 0.3333, 0.6667, 0.1134], ["Ga", 0.3333, 0.1667, 0.1134], ["Ga", 0.5, 0.5, 0.1134], ["Ga", 0.6667, 0.8333, 0.1134], ["Ga", 0.5, 0.0, 0.1134], ["Ga", 0.6667, 0.3333, 0.1134], ["Ga", 0.8333, 0.6667, 0.1134], ["Ga", 0.8333, 0.1667, 0.1134], ["N", 0.1667, 0.6667, 0.1273], ["N", 0.3333, 1.0, 0.1273], ["N", 0.1667, 0.1667, 0.1273], ["N", 0.3333, 0.5, 0.1273], ["N", 0.5, 0.8333, 0.1273], ["N", 0.5, 0.3333, 0.1273], ["N", 0.6667, 0.6667, 0.1273], ["N", 0.8333, 1.0, 0.1273], ["N", 0.6667, 0.1667, 0.1273], ["N", 0.8333, 0.5, 0.1273], ["N", 0.0, 0.8333, 0.1273], ["N", 1.0, 0.3333, 0.1273], ["Ga", 0.1667, 0.6667, 0.1701], ["Ga", 0.3333, 1.0, 0.1701], ["Ga", 0.1667, 0.1667, 0.1701], ["Ga", 0.3333, 0.5, 0.1701], ["Ga", 0.5, 0.8333, 0.1701], ["Ga", 0.5, 0.3333, 0.1701], ["Ga", 0.6667, 0.6667, 0.1701], ["Ga", 0.8333, 1.0, 0.1701], ["Ga", 0.6667, 0.1667, 0.1701], ["Ga", 0.8333, 0.5, 0.1701], ["Ga", 0.0, 0.8333, 0.1701], ["Ga", 1.0, 0.3333, 0.1701], ["N", 0.0, 0.5, 0.184], ["N", 0.1667, 0.8333, 0.184], ["N", 0.0, 0.0, 0.184], ["N", 0.1667, 0.3333, 0.184], ["N", 0.3333, 0.6667, 0.184], ["N", 0.3333, 0.1667, 0.184], ["N", 0.5, 0.5, 0.184], ["N", 0.6667, 0.8333, 0.184], ["N", 0.5, 0.0, 0.184], ["N", 0.6667, 0.3333, 0.184], ["N", 0.8333, 0.6667, 0.184], ["N", 0.8333, 0.1667, 0.184], ["Ga", 0.0, 0.5, 0.2267], ["Ga", 0.1667, 0.8333, 0.2267], ["Ga", 0.0, 0.0, 0.2267], ["Ga", 0.1667, 0.3333, 0.2267], ["Ga", 0.3333, 0.6667, 0.2267], ["Ga", 0.3333, 0.1667, 0.2267], ["Ga", 0.5, 0.5, 0.2267], ["Ga", 0.6667, 0.8333, 0.2267], ["Ga", 0.5, 0.0, 0.2267], ["Ga", 0.6667, 0.3333, 0.2267], ["Ga", 0.8333, 0.6667, 0.2267], ["Ga", 0.8333, 0.1667, 0.2267], ["N", 0.1667, 0.6667, 0.2407], ["N", 0.3333, 1.0, 0.2407], ["N", 0.1667, 0.1667, 0.2407], ["N", 0.3333, 0.5, 0.2407], ["N", 0.5, 0.8333, 0.2407], ["N", 0.5, 0.3333, 0.2407], ["N", 0.6667, 0.6667, 0.2407], ["N", 0.8333, 1.0, 0.2407], ["N", 0.6667, 0.1667, 0.2407], ["N", 0.8333, 0.5, 0.2407], ["N", 0.0, 0.8333, 0.2407], ["N", 1.0, 0.3333, 0.2407], ["H", 0.3333, 1.0, 0.263], ["H", 0.1667, 0.1667, 0.263], ["H", 0.3333, 0.5, 0.263], ["H", 0.5, 0.8333, 0.263], ["H", 0.6667, 0.6667, 0.263], ["H", 0.6667, 0.1667, 0.263], ["H", 0.8333, 0.5, 0.263], ["H", 0.0, 0.8333, 0.263], ["H", 1.0, 0.3333, 0.263], ["Sm", 0.2309, 0.3708, 0.7792], ["O", 0.6636, 0.3163, 0.655], ["O", 0.1337, 0.64, 0.7041], ["O", 0.9824, 0.9832, 0.6509], ["O", 0.2025, 0.0429, 0.706], ["Sm", 0.8433, 0.7559, 0.7497], ["Ta", 0.6583, 0.0121, 0.935], ["O", 0.8821, 0.4395, 0.9064], ["O", 0.5232, 0.0536, 0.9602], ["O", 0.3042, 0.5112, 0.7378], ["O", 0.803, 0.6548, 0.9623], ["O", 0.1933, 0.9179, 0.8615], ["Ta", 0.0252, 0.7946, 0.878], ["O", 0.6156, 0.1322, 0.909], ["O", 0.9067, 0.121, 0.8289], ["O", 0.6042, 0.4242, 0.7724], ["Ta", 0.4833, 0.2445, 0.7492], ["O", 0.8827, 0.3283, 0.8543], ["O", 0.3602, 0.1067, 0.9095], ["O", 0.8232, 0.477, 0.6941], ["O", 0.0805, 0.9286, 0.7561], ["O", 0.647, 0.8306, 0.6548], ["O", 0.3636, 0.8856, 0.6922], ["O", 0.1819, 0.3281, 0.9596], ["O", 0.4601, 0.148, 0.7872], ["Sm", 0.1743, 0.1553, 0.6684], ["O", 0.0394, 0.1907, 0.762], ["O", 0.911, 0.343, 0.7839], ["O", 0.3545, 0.3773, 0.9122], ["O", 0.8486, 0.1912, 0.6503], ["O", 0.1505, 0.2466, 0.7079], ["Sm", 0.2958, 0.3851, 0.8654], ["Ta", 0.4477, 0.6953, 0.7495], ["Ta", 0.8212, 0.2968, 0.6782], ["O", 0.6455, 0.5301, 0.8419], ["Sm", 0.1831, 0.1379, 0.9262], ["O", 0.6284, 0.7474, 0.7576], ["Ta", 0.818, 0.5102, 0.9363], ["O", 0.5028, 0.2387, 0.8582], ["O", 0.7626, 0.9732, 0.907], ["Sm", 0.9224, 0.0514, 0.8718], ["O", 0.1193, 0.7791, 0.6509], ["Sm", 0.2151, 0.8628, 0.7283], ["O", 0.4364, 0.8649, 0.9159], ["O", 0.905, 0.5968, 0.7594], ["Sm", 0.0601, 0.5118, 0.8759], ["O", 0.6785, 0.3487, 0.9625], ["O", 0.9703, 0.5335, 0.9602], ["Sm", 0.5014, 0.3234, 0.8166], ["Sm", 0.827, 0.8379, 0.6805], ["Sm", 0.8362, 0.1751, 0.7445], ["O", 0.6253, 0.3845, 0.914], ["Sm", 0.8364, 0.8336, 0.9342], ["O", 0.9572, 0.3315, 0.7075], ["Ta", 0.5179, 0.2078, 0.9343], ["O", 0.7125, 0.082, 0.7837], ["O", 0.8762, 0.8327, 0.8565], ["O", 0.6863, 0.1476, 0.6998], ["O", 0.8216, 0.6484, 0.6548], ["Sm", 0.4712, 0.1147, 0.6831], ["O", 0.3128, 0.3368, 0.8199], ["Ta", 0.0044, 0.6485, 0.6791], ["O", 0.2372, 0.5565, 0.9117], ["Ta", 0.8054, 0.2076, 0.8201], ["O", 0.3512, 0.1522, 0.6501], ["Ta", 0.4699, 0.8203, 0.6724], ["O", 0.3699, 0.1989, 0.9604], ["O", 0.4248, 0.0721, 0.7323], ["O", 0.3097, 0.2425, 0.7553], ["O", 0.4613, 0.6097, 0.8631], ["O", 0.5226, 0.9908, 0.6496], ["Ta", 0.791, 0.4257, 0.7757], ["O", 0.0175, 0.9432, 0.9025], ["O", 0.7327, 0.3664, 0.8157], ["O", 0.8547, 0.6662, 0.909], ["O", 0.3749, 0.6061, 0.7916], ["O", 0.217, 0.8314, 0.9598], ["O", 0.1087, 0.2212, 0.8877], ["O", 0.6077, 0.7859, 0.822], ["O", 0.9039, 0.9757, 0.722], ["O", 0.3125, 0.6444, 0.9618], ["Ta", 0.0994, 0.0903, 0.7356], ["O", 0.1843, 0.3489, 0.6527], ["Sm", 0.5005, 0.9778, 0.7959], ["O", 0.3355, 0.6625, 0.653], ["O", 0.4949, 0.7488, 0.7079], ["Ta", 0.398, 0.6707, 0.8322], ["O", 0.9871, 0.4821, 0.654], ["O", 0.5279, 0.3295, 0.7074], ["O", 0.131, 0.7229, 0.9023], ["O", 0.0108, 0.9993, 0.959], ["O", 0.6949, 0.6352, 0.7067], ["Sm", 0.4337, 0.0261, 0.8711], ["Ta", 0.7278, 0.7166, 0.8305], ["O", 0.5315, 0.4876, 0.6538], ["Ta", 0.3231, 0.4802, 0.9396], ["O", 0.6987, 0.2848, 0.7475], ["Sm", 0.1784, 0.4538, 0.6937], ["O", 0.2124, 0.5178, 0.8433], ["O", 0.9794, 0.7699, 0.7048], ["O", 0.6554, 0.8588, 0.9586], ["O", 0.485, 0.5356, 0.9614], ["O", 0.9524, 0.6222, 0.8573], ["O", 0.3865, 0.8239, 0.759], ["Sm", 0.7295, 0.4051, 0.8678], ["O", 0.8007, 0.1437, 0.9582], ["Ta", 0.2644, 0.7411, 0.9313], ["Ta", 0.6524, 0.4849, 0.6824], ["O", 0.3873, 0.834, 0.8363], ["O", 0.626, 0.0914, 0.837], ["O", 0.8184, 0.7304, 0.7974]]}, "structure_after_r2scan": {"lattice_angstrom": [[9.567, 5.524, 0.0], [-9.567, 5.524, 0.0], [0.0, 0.0, 45.819]], "sites_fractional": [["Ga", 0.9985, 0.493, 0.6123], ["Ga", 0.1622, 0.8251, 0.6118], ["Ga", 0.9924, 0.9902, 0.61], ["Ga", 0.1675, 0.3319, 0.6138], ["Ga", 0.3285, 0.6579, 0.61], ["Ga", 0.3354, 0.1613, 0.6102], ["Ga", 0.502, 0.4936, 0.6143], ["Ga", 0.6608, 0.8288, 0.6127], ["Ga", 0.4993, 0.9932, 0.6094], ["Ga", 0.6649, 0.3267, 0.613], ["Ga", 0.832, 0.6595, 0.6132], ["Ga", 0.8347, 0.1644, 0.6103], ["N", 0.1636, 0.6593, 0.5976], ["N", 0.3298, 0.9907, 0.5976], ["N", 0.1641, 0.1615, 0.5989], ["N", 0.3369, 0.4947, 0.5989], ["N", 0.4961, 0.8242, 0.597], ["N", 0.5018, 0.3303, 0.598], ["N", 0.6665, 0.6638, 0.5997], ["N", 0.8264, 0.9936, 0.5977], ["N", 0.6655, 0.1629, 0.5976], ["N", 0.8312, 0.4938, 0.5987], ["N", 0.9959, 0.8248, 0.5976], ["N", 0.0035, 0.3312, 0.5976], ["Ga", 0.1659, 0.6657, 0.5554], ["Ga", 0.3323, 0.9984, 0.5553], ["Ga", 0.1663, 0.1668, 0.5561], ["Ga", 0.3341, 0.4987, 0.5561], ["Ga", 0.4999, 0.832, 0.555], ["Ga", 0.501, 0.3338, 0.5558], ["Ga", 0.6668, 0.6663, 0.5566], ["Ga", 0.8318, 0.999, 0.5554], ["Ga", 0.6668, 0.1672, 0.5554], ["Ga", 0.833, 0.4994, 0.5561], ["Ga", 0.9992, 0.8316, 0.5555], ["Ga", 0.0014, 0.3339, 0.5556], ["N", 0.0, 0.5, 0.5417], ["N", 0.1667, 0.8333, 0.5417], ["N", 0.0, 0.0, 0.5417], ["N", 0.1667, 0.3333, 0.5417], ["N", 0.3333, 0.6667, 0.5417], ["N", 0.3333, 0.1667, 0.5417], ["N", 0.5, 0.5, 0.5417], ["N", 0.6667, 0.8333, 0.5417], ["N", 0.5, 0.0, 0.5417], ["N", 0.6667, 0.3333, 0.5417], ["N", 0.8333, 0.6667, 0.5417], ["N", 0.8333, 0.1667, 0.5417], ["Ga", 0.0, 0.5, 0.499], ["Ga", 0.1667, 0.8333, 0.499], ["Ga", 0.0, 0.0, 0.499], ["Ga", 0.1667, 0.3333, 0.499], ["Ga", 0.3333, 0.6667, 0.499], ["Ga", 0.3333, 0.1667, 0.499], ["Ga", 0.5, 0.5, 0.499], ["Ga", 0.6667, 0.8333, 0.499], ["Ga", 0.5, 0.0, 0.499], ["Ga", 0.6667, 0.3333, 0.499], ["Ga", 0.8333, 0.6667, 0.499], ["Ga", 0.8333, 0.1667, 0.499], ["N", 0.1667, 0.6667, 0.485], ["N", 0.3333, 1.0, 0.485], ["N", 0.1667, 0.1667, 0.485], ["N", 0.3333, 0.5, 0.485], ["N", 0.5, 0.8333, 0.485], ["N", 0.5, 0.3333, 0.485], ["N", 0.6667, 0.6667, 0.485], ["N", 0.8333, 1.0, 0.485], ["N", 0.6667, 0.1667, 0.485], ["N", 0.8333, 0.5, 0.485], ["N", 0.0, 0.8333, 0.485], ["N", 1.0, 0.3333, 0.485], ["Ga", 0.1667, 0.6667, 0.4423], ["Ga", 0.3333, 1.0, 0.4423], ["Ga", 0.1667, 0.1667, 0.4423], ["Ga", 0.3333, 0.5, 0.4423], ["Ga", 0.5, 0.8333, 0.4423], ["Ga", 0.5, 0.3333, 0.4423], ["Ga", 0.6667, 0.6667, 0.4423], ["Ga", 0.8333, 1.0, 0.4423], ["Ga", 0.6667, 0.1667, 0.4423], ["Ga", 0.8333, 0.5, 0.4423], ["Ga", 0.0, 0.8333, 0.4423], ["Ga", 1.0, 0.3333, 0.4423], ["N", 0.0, 0.5, 0.4283], ["N", 0.1667, 0.8333, 0.4283], ["N", 0.0, 0.0, 0.4283], ["N", 0.1667, 0.3333, 0.4283], ["N", 0.3333, 0.6667, 0.4283], ["N", 0.3333, 0.1667, 0.4283], ["N", 0.5, 0.5, 0.4283], ["N", 0.6667, 0.8333, 0.4283], ["N", 0.5, 0.0, 0.4283], ["N", 0.6667, 0.3333, 0.4283], ["N", 0.8333, 0.6667, 0.4283], ["N", 0.8333, 0.1667, 0.4283], ["Ga", 0.0, 0.5, 0.3856], ["Ga", 0.1667, 0.8333, 0.3856], ["Ga", 0.0, 0.0, 0.3856], ["Ga", 0.1667, 0.3333, 0.3856], ["Ga", 0.3333, 0.6667, 0.3856], ["Ga", 0.3333, 0.1667, 0.3856], ["Ga", 0.5, 0.5, 0.3856], ["Ga", 0.6667, 0.8333, 0.3856], ["Ga", 0.5, 0.0, 0.3856], ["Ga", 0.6667, 0.3333, 0.3856], ["Ga", 0.8333, 0.6667, 0.3856], ["Ga", 0.8333, 0.1667, 0.3856], ["N", 0.1667, 0.6667, 0.3717], ["N", 0.3333, 1.0, 0.3717], ["N", 0.1667, 0.1667, 0.3717], ["N", 0.3333, 0.5, 0.3717], ["N", 0.5, 0.8333, 0.3717], ["N", 0.5, 0.3333, 0.3717], ["N", 0.6667, 0.6667, 0.3717], ["N", 0.8333, 1.0, 0.3717], ["N", 0.6667, 0.1667, 0.3717], ["N", 0.8333, 0.5, 0.3717], ["N", 0.0, 0.8333, 0.3717], ["N", 1.0, 0.3333, 0.3717], ["H", 0.3333, 1.0, 0.3494], ["H", 0.1667, 0.1667, 0.3494], ["H", 0.3333, 0.5, 0.3494], ["H", 0.5, 0.8333, 0.3494], ["H", 0.6667, 0.6667, 0.3494], ["H", 0.6667, 0.1667, 0.3494], ["H", 0.8333, 0.5, 0.3494], ["H", 0.0, 0.8333, 0.3494], ["H", 1.0, 0.3333, 0.3494], ["Ga", 0.9988, 0.5086, 0.9992], ["Ga", 0.1723, 0.838, 0.9993], ["Ga", 0.0013, 0.0027, 0.9994], ["Ga", 0.1665, 0.3358, 0.0018], ["Ga", 0.3329, 0.671, 0.0033], ["Ga", 0.3403, 0.176, 0.0009], ["Ga", 0.504, 0.5107, 0.0015], ["Ga", 0.6644, 0.8405, 0.9991], ["Ga", 0.5019, 0.0121, 0.9999], ["Ga", 0.6713, 0.3404, 0.0025], ["Ga", 0.8331, 0.6697, 0.0017], ["Ga", 0.8323, 0.1701, 0.9986], ["N", 0.1655, 0.6703, 0.0148], ["N", 0.335, 0.0068, 0.0141], ["N", 0.169, 0.1698, 0.0138], ["N", 0.3324, 0.5028, 0.0155], ["N", 0.5, 0.8423, 0.0136], ["N", 0.5046, 0.3436, 0.0147], ["N", 0.669, 0.6778, 0.0146], ["N", 0.8346, 0.0048, 0.0133], ["N", 0.67, 0.1725, 0.0149], ["N", 0.8351, 0.5057, 0.0158], ["N", 0.0046, 0.8368, 0.0134], ["N", 0.999, 0.3384, 0.0124], ["Ga", 0.1655, 0.6669, 0.0569], ["Ga", 0.3335, 0.0004, 0.0566], ["Ga", 0.1668, 0.1665, 0.0566], ["Ga", 0.3332, 0.4999, 0.0575], ["Ga", 0.5009, 0.8353, 0.0565], ["Ga", 0.5007, 0.3348, 0.057], ["Ga", 0.6672, 0.6686, 0.0568], ["Ga", 0.8334, 0.0006, 0.056], ["Ga", 0.6674, 0.167, 0.0569], ["Ga", 0.8339, 0.5008, 0.0574], ["Ga", 0.0012, 0.8339, 0.0562], ["Ga", 0.999, 0.334, 0.0559], ["N", 0.0, 0.5, 0.0707], ["N", 0.1667, 0.8333, 0.0707], ["N", 0.0, 0.0, 0.0707], ["N", 0.1667, 0.3333, 0.0707], ["N", 0.3333, 0.6667, 0.0707], ["N", 0.3333, 0.1667, 0.0707], ["N", 0.5, 0.5, 0.0707], ["N", 0.6667, 0.8333, 0.0707], ["N", 0.5, 0.0, 0.0707], ["N", 0.6667, 0.3333, 0.0707], ["N", 0.8333, 0.6667, 0.0707], ["N", 0.8333, 0.1667, 0.0707], ["Ga", 0.0, 0.5, 0.1134], ["Ga", 0.1667, 0.8333, 0.1134], ["Ga", 0.0, 0.0, 0.1134], ["Ga", 0.1667, 0.3333, 0.1134], ["Ga", 0.3333, 0.6667, 0.1134], ["Ga", 0.3333, 0.1667, 0.1134], ["Ga", 0.5, 0.5, 0.1134], ["Ga", 0.6667, 0.8333, 0.1134], ["Ga", 0.5, 0.0, 0.1134], ["Ga", 0.6667, 0.3333, 0.1134], ["Ga", 0.8333, 0.6667, 0.1134], ["Ga", 0.8333, 0.1667, 0.1134], ["N", 0.1667, 0.6667, 0.1273], ["N", 0.3333, 1.0, 0.1273], ["N", 0.1667, 0.1667, 0.1273], ["N", 0.3333, 0.5, 0.1273], ["N", 0.5, 0.8333, 0.1273], ["N", 0.5, 0.3333, 0.1273], ["N", 0.6667, 0.6667, 0.1273], ["N", 0.8333, 1.0, 0.1273], ["N", 0.6667, 0.1667, 0.1273], ["N", 0.8333, 0.5, 0.1273], ["N", 0.0, 0.8333, 0.1273], ["N", 1.0, 0.3333, 0.1273], ["Ga", 0.1667, 0.6667, 0.1701], ["Ga", 0.3333, 1.0, 0.1701], ["Ga", 0.1667, 0.1667, 0.1701], ["Ga", 0.3333, 0.5, 0.1701], ["Ga", 0.5, 0.8333, 0.1701], ["Ga", 0.5, 0.3333, 0.1701], ["Ga", 0.6667, 0.6667, 0.1701], ["Ga", 0.8333, 1.0, 0.1701], ["Ga", 0.6667, 0.1667, 0.1701], ["Ga", 0.8333, 0.5, 0.1701], ["Ga", 0.0, 0.8333, 0.1701], ["Ga", 1.0, 0.3333, 0.1701], ["N", 0.0, 0.5, 0.184], ["N", 0.1667, 0.8333, 0.184], ["N", 0.0, 0.0, 0.184], ["N", 0.1667, 0.3333, 0.184], ["N", 0.3333, 0.6667, 0.184], ["N", 0.3333, 0.1667, 0.184], ["N", 0.5, 0.5, 0.184], ["N", 0.6667, 0.8333, 0.184], ["N", 0.5, 0.0, 0.184], ["N", 0.6667, 0.3333, 0.184], ["N", 0.8333, 0.6667, 0.184], ["N", 0.8333, 0.1667, 0.184], ["Ga", 0.0, 0.5, 0.2267], ["Ga", 0.1667, 0.8333, 0.2267], ["Ga", 0.0, 0.0, 0.2267], ["Ga", 0.1667, 0.3333, 0.2267], ["Ga", 0.3333, 0.6667, 0.2267], ["Ga", 0.3333, 0.1667, 0.2267], ["Ga", 0.5, 0.5, 0.2267], ["Ga", 0.6667, 0.8333, 0.2267], ["Ga", 0.5, 0.0, 0.2267], ["Ga", 0.6667, 0.3333, 0.2267], ["Ga", 0.8333, 0.6667, 0.2267], ["Ga", 0.8333, 0.1667, 0.2267], ["N", 0.1667, 0.6667, 0.2407], ["N", 0.3333, 1.0, 0.2407], ["N", 0.1667, 0.1667, 0.2407], ["N", 0.3333, 0.5, 0.2407], ["N", 0.5, 0.8333, 0.2407], ["N", 0.5, 0.3333, 0.2407], ["N", 0.6667, 0.6667, 0.2407], ["N", 0.8333, 1.0, 0.2407], ["N", 0.6667, 0.1667, 0.2407], ["N", 0.8333, 0.5, 0.2407], ["N", 0.0, 0.8333, 0.2407], ["N", 1.0, 0.3333, 0.2407], ["H", 0.3333, 1.0, 0.263], ["H", 0.1667, 0.1667, 0.263], ["H", 0.3333, 0.5, 0.263], ["H", 0.5, 0.8333, 0.263], ["H", 0.6667, 0.6667, 0.263], ["H", 0.6667, 0.1667, 0.263], ["H", 0.8333, 0.5, 0.263], ["H", 0.0, 0.8333, 0.263], ["H", 1.0, 0.3333, 0.263], ["Sm", 0.1827, 0.3836, 0.794], ["O", 0.6684, 0.3167, 0.6541], ["O", 0.1313, 0.6338, 0.7033], ["O", 0.9702, 0.9708, 0.6494], ["O", 0.242, 0.054, 0.7081], ["Sm", 0.8497, 0.7649, 0.7488], ["Ta", 0.6659, 0.0204, 0.9347], ["O", 0.8891, 0.4371, 0.9075], ["O", 0.5284, 0.0601, 0.9601], ["O", 0.2767, 0.4891, 0.7459], ["O", 0.8086, 0.6545, 0.9622], ["O", 0.1978, 0.9221, 0.8597], ["Ta", 0.035, 0.7988, 0.8775], ["O", 0.6214, 0.1411, 0.9088], ["O", 0.9719, 0.1792, 0.8254], ["O", 0.663, 0.4441, 0.768], ["Ta", 0.5514, 0.2359, 0.7473], ["O", 0.8944, 0.3223, 0.8569], ["O", 0.37, 0.1245, 0.9076], ["O", 0.831, 0.4755, 0.6943], ["O", 0.0994, 0.9477, 0.7559], ["O", 0.6307, 0.8178, 0.654], ["O", 0.366, 0.8727, 0.6945], ["O", 0.1835, 0.336, 0.9607], ["O", 0.5239, 0.154, 0.7864], ["Sm", 0.1607, 0.136, 0.6709], ["O", 0.0787, 0.188, 0.7652], ["O", 0.9617, 0.3701, 0.7861], ["O", 0.3653, 0.3828, 0.9171], ["O", 0.8508, 0.189, 0.6494], ["O", 0.1684, 0.2453, 0.712], ["Sm", 0.3657, 0.361, 0.8676], ["Ta", 0.4331, 0.6723, 0.7503], ["Ta", 0.8283, 0.2968, 0.6777], ["O", 0.6537, 0.5324, 0.8388], ["Sm", 0.1843, 0.1409, 0.9284], ["O", 0.619, 0.7385, 0.757], ["Ta", 0.8239, 0.5112, 0.9362], ["O", 0.5003, 0.2508, 0.8545], ["O", 0.773, 0.9897, 0.9062], ["Sm", 0.942, 0.0739, 0.869], ["O", 0.1247, 0.7846, 0.6507], ["Sm", 0.2112, 0.8439, 0.7317], ["O", 0.449, 0.8739, 0.917], ["O", 0.9613, 0.6262, 0.7603], ["Sm", 0.0778, 0.5111, 0.8774], ["O", 0.6827, 0.3514, 0.9623], ["O", 0.9775, 0.5363, 0.9604], ["Sm", 0.5154, 0.3353, 0.8079], ["Sm", 0.8126, 0.8326, 0.681], ["Sm", 0.8801, 0.1544, 0.7406], ["O", 0.6293, 0.3897, 0.9135], ["Sm", 0.8317, 0.8303, 0.9324], ["O", 0.97, 0.3262, 0.7048], ["Ta", 0.523, 0.2132, 0.9342], ["O", 0.7599, 0.0959, 0.7842], ["O", 0.8832, 0.8371, 0.8565], ["O", 0.6913, 0.1467, 0.698], ["O", 0.8231, 0.6391, 0.6544], ["Sm", 0.4642, 0.1033, 0.6822], ["O", 0.3227, 0.3365, 0.82], ["Ta", 0.007, 0.6497, 0.6781], ["O", 0.2516, 0.5716, 0.9134], ["Ta", 0.833, 0.2275, 0.8186], ["O", 0.3451, 0.152, 0.6494], ["Ta", 0.4562, 0.8008, 0.6724], ["O", 0.3756, 0.1984, 0.9612], ["O", 0.4551, 0.0605, 0.7334], ["O", 0.3746, 0.246, 0.7587], ["O", 0.4781, 0.6043, 0.8643], ["O", 0.503, 0.9689, 0.6488], ["Ta", 0.8411, 0.4501, 0.7741], ["O", 0.0243, 0.9434, 0.9022], ["O", 0.7696, 0.3798, 0.8137], ["O", 0.8591, 0.6612, 0.9078], ["O", 0.3941, 0.6172, 0.7948], ["O", 0.2231, 0.8424, 0.9603], ["O", 0.141, 0.2283, 0.8857], ["O", 0.6219, 0.8016, 0.8231], ["O", 0.8685, 0.959, 0.7218], ["O", 0.3162, 0.6541, 0.9632], ["Ta", 0.1925, 0.1363, 0.7425], ["O", 0.1858, 0.3395, 0.6535], ["Sm", 0.5426, 0.9585, 0.7961], ["O", 0.3203, 0.6533, 0.6514], ["O", 0.4457, 0.688, 0.7064], ["Ta", 0.407, 0.6676, 0.8352], ["O", 0.9858, 0.4841, 0.6526], ["O", 0.5491, 0.3222, 0.708], ["O", 0.1443, 0.7367, 0.9027], ["O", 0.0039, 0.9962, 0.9598], ["O", 0.6937, 0.623, 0.7069], ["Sm", 0.4441, 0.0326, 0.8693], ["Ta", 0.7361, 0.7231, 0.8304], ["O", 0.5331, 0.4841, 0.654], ["Ta", 0.3285, 0.4901, 0.9416], ["O", 0.7539, 0.2948, 0.7469], ["Sm", 0.2014, 0.4626, 0.6952], ["O", 0.2187, 0.5192, 0.8402], ["O", 0.9851, 0.7732, 0.704], ["O", 0.6559, 0.8658, 0.9584], ["O", 0.4923, 0.5506, 0.963], ["O", 0.9652, 0.6245, 0.8573], ["O", 0.3829, 0.8075, 0.7587], ["Sm", 0.7438, 0.4106, 0.8668], ["O", 0.8074, 0.1514, 0.9583], ["Ta", 0.2751, 0.7531, 0.9323], ["Ta", 0.6577, 0.4786, 0.6815], ["O", 0.4026, 0.8342, 0.8394], ["O", 0.6561, 0.1, 0.8367], ["O", 0.8292, 0.7429, 0.7976]]}, "definitions": "The barrier for holes is the channel's valence edge less the insulator's, and that for electrons is the insulator's conduction edge less the channel's. By our own rule, the glass's valence edge passes over one filled level for every 20 anions, which in oxides usually puts it 0.2 to 0.7 eV under the highest, and with nitrogen can put it further. Its conduction edge passes over up to as many empty levels that are spread over fewer than ten atoms.", "notes_on_the_results": {"known_limit": "Against 12 measured cases on GaN and SiC, ten of this method's conduction edges were within about 0.8 eV, as often high as low. MgO's was about 3 eV too low, and that of an oxide of Al and Ti 1.5 eV too high. So a change in the barrier for electrons between insulators was no better than predicting none. Where our DFT code holds a lanthanide's 4f shell in the core, it uses pslibrary's PAW files with an added f projector. That projector was set by agreement with VASP, so a repeat in VASP isn't wholly independent. "}, "run_times": ["r²SCAN and HSE06 on the channel's crystal in our DFT code (4 atoms): 11 s on 16 vCPUs (Intel Xeon).", "melt, quench and vibrations of the glass with PET-MAD, 6 runs (96 atoms): 1,898 to 2,671 s each on 4 vCPUs (AMD EPYC, Intel Xeon).", "r²SCAN relaxation of the glass in our DFT code, 6 runs (96 atoms): 141 to 667 s each on 16 vCPUs (AMD EPYC, Intel Xeon).", "levels of the glass in our DFT code, once with HSE06 and twice with dielectric-dependent PBE0, 6 runs (96 atoms): 195 to 432 s each on 16 vCPUs (AMD EPYC, Intel Xeon).", "melt and quench of the insulator on the channel with PET-MAD, 10 runs (279 atoms): 646 to 1,479 s each on 16 vCPUs (AMD EPYC, Intel Xeon).", "r²SCAN relaxation of the stack in our DFT code, 10 runs (369 atoms): 610 to 1,834 s each on 16 vCPUs (AMD EPYC, Intel Xeon)."]}